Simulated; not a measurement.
{"formula": "Pd7Ge2Te", "space_group": "I4/mmm", "property": "electric field gradients and quadrupole couplings", "method": {"name": "r²SCAN", "program": "our DFT code", "known_error": "In our tests on 74 crystals, 83 quadrupole couplings of various elements lay typically 10% from the measured ones, and within 25% four times in five, though small ones can be far off."}, "notes": ["The gradients are for atoms at rest. Vzz is the tensor's principal value of largest size. A coupling is the size of eQVzz/h, for the isotope's tabulated quadrupole moment Q (Stone, IAEA, INDC(NDS)-0833, 2021). A site's number counts its element's sites in the structure's order.", "Spin–orbit coupling is left out, which can move the gradients at and beside Te. In our tests it moved some heavy elements' by next to nothing, and Bi's in Bi₂Se₃ by over half."], "caution": "Some of these results are doubtful; see the notes after them.", "values": {"sites": {"Pd1": {"Vzz_1e21_V_per_m2": -4.58, "asymmetry": 0.0, "isotope": "105Pd", "quadrupole_coupling_size_MHz": 73.1, "highest_NQR_line_MHz": 21.9}, "Pd2": {"Vzz_1e21_V_per_m2": 0.46, "asymmetry": 0.0, "isotope": "105Pd", "quadrupole_coupling_size_MHz": 7.37, "highest_NQR_line_MHz": 2.21}, "Pd3": {"Vzz_1e21_V_per_m2": 1.4, "asymmetry": 0.42, "isotope": "105Pd", "quadrupole_coupling_size_MHz": 22.4, "highest_NQR_line_MHz": 6.5}, "Ge": {"Vzz_1e21_V_per_m2": -0.97, "asymmetry": 0.0, "Vzz_axis": "along c", "isotope": "73Ge", "quadrupole_coupling_size_MHz": 4.6, "highest_NQR_line_MHz": 0.767}, "Te": {"Vzz_1e21_V_per_m2": 8.8, "asymmetry": 0.0}}}, "structure": {"cell": {"a": 4.046, "c": 20.213}, "sites": [["Pd", "2a", 0, 0, 0], ["Pd", "4d", 0, 0.5, 0.25], ["Pd", "8g", 0, 0.5, 0.105], ["Ge", "4e", 0, 0, 0.1752], ["Te", "2b", 0, 0, 0.5]], "relaxed_in": "r²SCAN", "starting_structure": "a calculated one from the Alexandria database"}, "ground_state": {"method": "r²SCAN", "program": "our DFT code", "energy_above_hull_meV_per_atom": 51, "magnetic_order": "none"}, "notes_on_the_results": {"notes": ["At Ge, a coarser mesh of k-points changes the gradient by 7%.", "By Löwdin's projections, Ge's p orbital along the axis of Vzz holds 0.97 electrons, and the two across it 0.92 each on average. These counts move charge from anions to cations, so they compare only between sites with like neighbours, and to about 0.03 electron. In our tests an imbalance of under 0.2 electron followed the gradient poorly.", "The gradient at Pd1, Pd2 and Pd3 is what is left of large parts that cancel. In our repeats of gradients over 0.3 × 10²¹ V/m² that passed our other checks, our DFT code's and VASP's sizes differed by over a quarter at 3 of 36 sites of Pd and 12 of 55 of Pt.", "At Pd1, Pd2, Pd3 and Te, a coarser mesh of k-points may change the gradient by up to a quarter, or by 0.04 × 10²¹ V/m² where it is small."]}, "run_times": {"this_property": ["Our DFT code, r²SCAN single point with electric field gradients (10 atoms, 2,352 k-points): 14 s on 16 vCPUs (AMD EPYC).", "Our DFT code, r²SCAN single point with electric field gradients (10 atoms, 1,152 k-points): 32 s on 4 vCPUs (AMD EPYC).", "Our DFT code, r²SCAN single point (10 atoms, 576 k-points): 20 s on 4 vCPUs (AMD EPYC).", "Together these used 7.2 vCPU-minutes."]}}